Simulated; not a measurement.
{"material": "amorphous Hf₅₆Zr₂₀La₁₉Y₅ oxide", "family": "amorphous high-κ oxides", "design": {"base": "Hf", "second": "Y", "second_percent": 5, "third": "Zr", "third_percent": 20, "fourth": "La", "fourth_percent": 19, "nitrogen": 0}, "nominal_atomic_percent": {"Hf": 19.44, "La": 6.6, "O": 65.28, "Y": 1.74, "Zr": 6.94}, "method": "The learned potential PET-MAD-S 1.6 cooled 6 melts of about 99 atoms (starting temperature 4200 to 4500 K) at 95 to 840 K/ps, with its pressure corrected to DFT's, to 45% of their starting temperature, and then to 300 K in a few ps. r²SCAN+rVV10 then relaxed each glass's atoms and volume at 0 K. Springs kept the hot anions from pairing. So fast a quench leaves more disorder than a real glass has, and the composition may really crystallise or unmix. VASP then calculated the cells in r²SCAN+rVV10 at one k-point, without spin. A cell counts as relaxed if no force is over 0.15 eV/Å. A learned potential proposes how the ions follow a strain or a field, and directions in which it slides are pinned. That can leave one cell's modulus a fifth too high. The moduli are Voigt's averages, an upper bound. Neighbours are counted within 1.32 times the cation's usual distance to its three nearest anions, and their means are over the cations. The mean bond length averages each kind of bond's median. The formation energy is from the elements' crystals and molecules, whose runs had their own cutoff and k-meshes, with no correction. The electrons' responses are plain r²SCAN's. The spectrum is of independent electrons on a finer mesh, with the empty bands raised by HSE06's shift. Tauc's line is fitted where α is 30,000 to 200,000 per cm, and no gap is given where it ends well below the cells' lowest transitions. The index is at 633 nm, from ε∞ in a finite field, with that spectrum's dispersion.", "check_against_measurements": {"summary": "Against measurements on dense films and bulk glasses of oxides and oxynitrides, this method's mean error, and its root-mean-square error in a change, were: density 1% low and 5% (45 cases); Young's modulus 18% low and 21% (29 cases); index 1% high and 3% (34 cases); dielectric constant κ 3% low and 37% (76 cases); Tauc gap 13% low and 23% (31 cases, and 1 with no value). Over amorphous materials of all sorts, they were 1% high and 2% for 50 bond lengths, and 1% high and 13% for 53 coordination numbers. No formation energy or thermal conductivity was compared.", "properties": {"density": {"bar": "met", "least_change_taken_as_resolved": "12%"}, "Young's modulus": {"bar": "missed, with an error in a change of 21% (23% among films), against a bar of 11% and 64% for predicting no change", "least_change_taken_as_resolved": "26%"}, "refractive index": {"bar": "missed, with an error in a change of 4.1% among films, against a bar of 3.5% and 19% for predicting no change", "least_change_taken_as_resolved": "7%"}, "dielectric constant κ": {"bar": "missed, with an error in a change of 37% (45% among films), against a bar of 15% and 90% for predicting no change", "least_change_taken_as_resolved": "57%"}, "Tauc gap": {"bar": "missed, with an error in a change of 23%, against a bar of 9% and 39% for predicting no change", "least_change_taken_as_resolved": "26%"}, "mean bond length": {"bar": "missed, with an error in a change of 2.7% among films, against a bar of 2% and 22% for predicting no change", "least_change_taken_as_resolved": "4%"}, "mean coordination number": {"bar": "missed, with an error in a change of 13% (15% among films), against a bar of 10% and 69% for predicting no change", "least_change_taken_as_resolved": "17%"}}}, "density_g_per_cm3": {"mean": 7.835, "standard_error": 0.061, "cells": 6}, "youngs_modulus_gpa": {"mean": 124.959, "standard_error": 5.207, "cells": 6}, "refractive_index": {"mean": 2.108, "standard_error": 0.008, "cells": 4}, "static_dielectric_constant": {"mean": 21.666, "standard_error": 0.185, "cells": 4}, "tauc_gap_ev": {"mean": 5.177, "standard_error": 0.078, "cells": 4}, "mean_coordination": {"mean": 6.568, "standard_error": 0.036, "cells": 6}, "mean_bond_length_angstrom": {"mean": 2.209, "standard_error": 0.001, "cells": 6}, "formation_energy_ev_per_atom": {"mean": -3.737, "standard_error": 0.01, "cells": 6}, "reuss_lower_bound_on_youngs_modulus_gpa": 110.923, "neighbours": {"Hf": {"O": {"number": 6.252, "median_distance_angstrom": 2.099}}, "La": {"O": {"number": 7.667, "median_distance_angstrom": 2.522}}, "O": {"Hf": {"number": 1.858, "median_distance_angstrom": 2.099}, "La": {"number": 0.773, "median_distance_angstrom": 2.522}, "Y": {"number": 0.202, "median_distance_angstrom": 2.331}, "Zr": {"number": 0.664, "median_distance_angstrom": 2.117}}, "Y": {"O": {"number": 7.091, "median_distance_angstrom": 2.331}}, "Zr": {"O": {"number": 6.268, "median_distance_angstrom": 2.117}}}, "spectrum": {"note": "Near and below the gap it includes the defect states that so fast a quench leaves.", "photon_energy_ev": [4.2, 4.7, 5.2, 5.7, 6.2, 6.7, 7.2, 7.7, 8.2], "epsilon_2": [0.0, 0.002, 0.047, 0.371, 1.243, 2.632, 4.044, 4.89, 5.222]}, "notes_on_the_results": {"remarks": ["1 of the 6 melts showed Bragg peaks at first, and ended amorphous only when cooled again, faster.", "HSE06's highest filled and lowest empty levels at Γ, which may be a defect's, lie 5.37, 4.94, 4.55, 5.19 eV apart in the cells. It puts the six levels on each side of the gap 1.11 eV further apart, on average, than r²SCAN does.", "Tauc's line is fitted to the cells' mean r²SCAN spectrum of independent electrons, raised by that much, where α is 30,000 to 200,000 cm⁻¹. α first reaches 10,000 cm⁻¹ at 5.35 eV and 100,000 cm⁻¹ at 6.05 eV.", "The cells' own indices are 2.120, 2.089, 2.120, 2.100, and those cells' mean density is 7.889 g/cm³."]}, "run_times": ["melt and quench on the learned potential PET-MAD-S 1.6 (with VASP's single points, to correct its pressure), 6 runs (98 to 101 atoms): 4,536 to 7,213 s each on 4 vCPUs (AMD EPYC, Intel Xeon).", "r²SCAN+rVV10 relaxation in VASP, 6 runs (98 to 101 atoms): 304 to 1,613 s each on 16 vCPUs (AMD EPYC, Intel Xeon).", "r²SCAN response to a field in VASP, 4 runs (98 to 101 atoms): 1,462 to 2,924 s each on 16 vCPUs (AMD EPYC, Intel Xeon).", "r²SCAN+rVV10 force constants in VASP, 4 runs (98 to 101 atoms): 642 to 1,042 s each on 16 vCPUs (AMD EPYC, Intel Xeon).", "r²SCAN+rVV10 elastic constants in VASP, 6 runs (98 to 101 atoms): 1,309 to 3,259 s each on 16 vCPUs (AMD EPYC, Intel Xeon).", "HSE06 levels in VASP, 4 runs (98 to 101 atoms): 225 to 571 s each on 16 vCPUs (AMD EPYC, Intel Xeon).", "r²SCAN optical spectrum in VASP, 4 runs (98 to 101 atoms): 940 to 1,260 s each on 16 vCPUs (AMD EPYC)."]}